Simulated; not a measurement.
{"material": "amorphous Si₅₂H₄₈ at 2.115 g/cm³", "nominal_atomic_percent": {"H": 48.0, "Si": 52.0}, "how_its_cells_were_made": "Learned potentials (NEPs) cooled 6 melts of about 150 atoms (starting temperature 1600 to 2000 K) at 4.3 to 67 K/ps, at the stated density. Of several coolings of each, the amorphous one of lowest energy was annealed by the learned potential PET-MAD. The amorphous ones were 6 from NEP89. VASP, in r²SCAN+rVV10 without spin, then relaxed each glass's atoms at 0 K. Springs hindered gas molecules from forming while it was hot. The density is an input. So fast a quench leaves far more dangling bonds than a real film has, and the composition may really crystallise or unmix.", "cells": 6, "density": {"method": "It's an input.", "g_per_cm3": 2.12}, "pressure": {"method": "The static pressure at that density, in r²SCAN+rVV10 by our DFT code.", "known_error": "It was within 1.5 GPa of VASP's in 19 films. It depends on the quench, and isn't a prediction of a deposited film's stress.", "gpa": 8.8}, "thermal_conductivity": {"method": "Calculated by the harmonic theory of Allen and Feldman, in r²SCAN+rVV10 without spin, by our plane-wave PAW DFT code. That relaxed each cell's atoms again at its volume, to 0.003 eV/Å, and found its force constants by perturbation theory, at 500 eV and the k-point (¼, ¼, ¼). They were interpolated to 4×4×4 wavevectors, with the long-ranged forces of the Born charges. Those forces are left out in cells 3 and 6, where the filled and empty levels at that k-point, which may be a defect's, lie within 0.5 eV, and the levels there are smeared by 0.05 eV. A mode's diffusivity sums its couplings to the others by the heat flux, and we gave that sum's delta function a Gaussian's standard deviation of 1.1 to 1.2 meV, which is four spacings of the lower half of the modes. The modes have Bose–Einstein statistics, and the structure is frozen at every temperature. Anharmonicity, the long free paths of sound waves, any electrons' heat and a film's interfaces are left out.", "known_error": "It failed its check, and can read far too low. For 17 films of silicon nitride, silicon and carbon at room temperature, it gave a median 0.7 of the measured value, and 0.4 to 1.0 for eight in ten. It told them apart no better than one constant does. Hydrogenated silicon came out at a third of the measured value, and a bulk diamond-like carbon at under a tenth. Three carbon films read 0.8 to 1.5 at room temperature, and 0.4 to 0.9 at 100 K.", "numerical_tests": "In tests on ten networks' cells, more k-points moved the value at 300 K by 1% or less, and the Born charges' forces by up to 3%. Twice the atoms raised silicon's by 11%. VASP's force constants, with our own sum, agreed within about 1% in one cell.", "at_300_k_w_per_m_k": 0.583, "its_standard_error_over_the_cells": 0.005, "by_cell_at_300_k_w_per_m_k": {"1": 0.583, "2": 0.572, "3": 0.584, "4": 0.569, "5": 0.6, "6": 0.592}, "thermal_diffusivity_at_300_k_mm2_per_s": 0.293, "by_temperature_w_per_m_k": {"100 K": 0.348, "150 K": 0.44, "200 K": 0.504, "250 K": 0.55, "300 K": 0.583, "400 K": 0.625, "500 K": 0.648, "600 K": 0.663}}, "minimum_thermal_conductivity": {"method": "Cahill and Pohl's formula, for comparison, with the speeds of sound from Voigt's averages of VASP's r²SCAN+rVV10 elastic constants. For those a learned potential proposed how the ions follow a strain.", "known_error": "For 17 films, the value at 300 K was a median 0.75 of the measured one, and 0.55 to 1.5 for eight in ten. It told them apart no better than one constant does.", "longitudinal_and_transverse_speeds_km_per_s": [7.02, 3.81], "at_300_k_w_per_m_k": 1.3, "at_high_temperature_w_per_m_k": 1.6}, "thermodynamics": {"method": "Our harmonic sums over the same r²SCAN+rVV10 modes of our DFT code, at constant volume.", "known_error": "They weren't checked against measurements. They leave out anharmonicity, expansion, the glass transition and the configurational entropy.", "heat_capacity_j_per_g_k": {"100 K": 0.336, "150 K": 0.522, "200 K": 0.69, "250 K": 0.829, "300 K": 0.94, "400 K": 1.1, "500 K": 1.2, "600 K": 1.27}, "vibrational_entropy_at_300_k_j_per_k_and_mole_of_atoms": 13.4, "zero_point_energy_mev_per_atom": 136.0}, "vibrations": {"method": "Our sums over the same harmonic r²SCAN+rVV10 modes and Allen–Feldman diffusivities of our DFT code, with the cells pooled. A participation ratio is 1 where all atoms share a mode's energy equally.", "known_error": "They weren't checked against measurements. In four cells of various glasses, VASP's wavenumbers agreed within about 5 cm⁻¹ (root mean square). So small a cell describes the lowest band poorly, and overstates a localised mode's participation ratio.", "columns": ["per cent of the modes", "their mean diffusivity in mm²/s", "per cent of the conductivity at 300 K", "their mean participation ratio at Γ", "per cent of the infrared intensity at Γ, by the Born charges of cells 1, 2, 4 and 5"], "by_wavenumber_per_cm": {"0 to 200": [20.3, 0.561, 66.4, 0.31, 1.2], "200 to 400": [14.2, 0.195, 14.1, 0.21, 1.6], "400 to 600": [26.0, 0.143, 14.1, 0.26, 18.1], "600 to 800": [15.5, 0.12, 5.0, 0.13, 28.9], "800 to 1000": [7.6, 0.028, 0.4, 0.06, 14.6], "1000 to 1200": [0.3, 0.003, 0.0, 0.03, 0.0], "1200 to 1400": [0.1, 0.0, 0.0, 0.01, 0.2], "1800 to 2000": [0.2, 0.016, 0.0, 0.01, 5.6], "2000 to 2200": [7.2, 0.007, 0.0, 0.01, 18.0], "2200 to 2400": [8.5, 0.007, 0.0, 0.02, 10.2]}}, "dielectric_response": {"method": "Perturbation theory in r²SCAN+rVV10 by our DFT code, on a shifted 2×2×2 mesh, with the ions' part from the harmonic modes at Γ. One soft mode can dominate that part in a cell, so these are medians over cells 1, 2, 4 and 5.", "known_error": "These weren't checked against measurements, and defect levels in a quenched cell's gap can inflate them. In 16 cells the electronic constant was a median 7% above that of a method in VASP, and the static one 11%.", "electronic_dielectric_constant": 10.6, "static_dielectric_constant": 13.1, "mean_born_charges_e": {"H": -0.61, "Si": 0.56}}, "run_times": ["r²SCAN+rVV10 relaxation, perturbation theory with a field and Allen–Feldman sums in our DFT code, 4 runs (150 atoms): 1,681 to 2,026 s each on 16 vCPUs (AMD EPYC).", "r²SCAN+rVV10 relaxation, perturbation theory and Allen–Feldman sums in our DFT code, 2 runs (150 atoms): 1,689 to 1,723 s each on 16 vCPUs (AMD EPYC)."]}